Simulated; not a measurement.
{"formula": "Co3N", "space_group": "P6_322", "property": "core-level shift in X-ray photoemission", "of": {"line": "N 1s", "reference": "TiN, in space group 225"}, "method": {"name": "r²SCAN without spin–orbit coupling, with a core electron lifted to the Fermi level on one atom in a supercell of 48 atoms, and the valence electrons relaxed (ΔSCF). Our own script subtracts the reference crystal's result", "program": "VASP 6.6.1", "known_error": "Our only tests on magnets were ten lines of Fe, Co, Ni, NiO, Co₃Sn₂S₂, CuBi₂O₄ and VN (to which r²SCAN gives moments), of which divalent Cu's lay 1.5 eV below the measured one, and the others from 0.7 below to 0.4 above, while in ionic oxides without moments most lines were about 1 eV too high."}, "notes": ["The spins were started in the crystal's antiferromagnetic order. The reference, TiN, is calculated with no moments allowed, so any shift includes what the moments themselves do.", "A positive shift is a higher binding energy than the reference's. The initial-state part is from the level's depth in the ground state, and the screening part is positive where the hole is screened less well than in the reference. Satellites, vibrations and surfaces are left out.", "The level's depth is from the crystal's own cell, and the screening part from two runs of the supercell with the same settings, with the hole and without. There the hole's atom is a species of its own, and the others may have softer PAW files.", "The reference was calculated at its measured structure.", "The remaining notes are on the crystal's structure and ground state.", "r²SCAN can give a metal moments that are too large, or that the real one lacks, and can choose the wrong order.", "r²SCAN puts the magnetic metals Cr, Fe and Co too low in energy beside many of their compounds, so this crystal's energy above the hull may be too high."], "caution": "The crystal's structure or ground state is in some doubt; see the notes after the results.", "values": {"binding_energy_from_the_fermi_level_eV": 398.28, "binding_energy_shift_eV": 1.11, "initial_state_part_eV": 1.44, "screening_part_eV": -0.33, "counted_from": "the Fermi level", "reference_counted_from": "the Fermi level"}, "structure": {"cell": {"a": 4.538, "c": 4.339}, "sites": [["Co", "6g", 0.3263, 0, 0], ["N", "2c", "1/3", "2/3", 0.25]], "relaxed_in": "r²SCAN", "starting_structure": "a calculated one from the Materials Cloud three-dimensional crystals database, as copied in the data set Massive Atomic Diversity"}, "ground_state": {"method": "r²SCAN", "program": "our DFT code", "energy_above_hull_meV_per_atom": 174, "magnetic_order": "antiferromagnetic"}, "notes_on_the_results": {"notes": ["The remaining notes are on the crystal's structure and ground state.", "In its magnetic order, a distortion shifts atoms by up to 0.03 Å, which is averaged out in the structure that is given."]}, "run_times": {"this_property": ["VASP, r²SCAN ground state with its core levels, 2 runs: 46 s (2 atoms, 22×22×22 k-mesh) and 17 min (16 atoms, 600 k-points, spin-polarised) on 16 vCPUs (AMD EPYC).", "VASP, r²SCAN ΔSCF core-level binding energy from a ground state and a core-hole run, 2 runs (4×4×4 k-mesh): 6.1 min (54 atoms) and 24 min (48 atoms, spin-polarised) on 16 vCPUs (AMD EPYC).", "Together these used 13 vCPU-hours.", "Its runs, timed or not, include those on its reference."]}}